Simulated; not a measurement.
{"formula": "AgCrP2S6", "space_group": "P2/c", "property": "phonon spectrum", "method": {"name": "harmonic phonons by finite displacements in r²SCAN+rVV10", "program": "The DFT code for the forces and phonopy 4.13 for the interpolation, with our own scripts for the force constants and sums", "known_error": "In our tests of r²SCAN on magnetic insulators, mostly with a U, the highest optical frequency at Γ, without any longitudinal shift, was typically 1% from the measured one and at worst 35% (17 crystals), and the entropy, which lacks the spins' part, up to 22% too low (4)."}, "notes": ["The force constants are from frozen waves at 8 distinct wavevectors, on a superlattice that is at least 11 Å across.", "The LO–TO splitting is from Born charges and ε∞ found by perturbation theory with PBEsol+U, on the crystal as relaxed in PBEsol+U, with a U of 2.8 eV on Cr, so the longitudinal modes and the highest frequency are less sure than the rest.", "The sums over the modes are given whether or not the crystal survives to each temperature, and leave out anharmonicity, thermal expansion and the spins' part.", "An instability between the calculated wavevectors could be missed, as could a weak one to a uniform strain.", "The Debye temperature is that of a Debye spectrum with the same mean frequency, and can lie far from the usual one, which rests on the sound waves.", "The dispersion's lines are in the reciprocal axes of the conventional cell, and run from Γ up to the wave that doubles the primitive cell. A point with * is interpolated, which is least sure for the lowest branches, and can make a real mode imaginary. At ζ = 0 the longitudinal modes have their shift for that direction.", "Wavevectors q are in the reciprocal axes of the conventional cell.", "The remaining notes are on the crystal's structure and ground state.", "Without a U, the gap in r²SCAN+rVV10 of a compound with moments on an open d shell can be several times too narrow.", "r²SCAN+rVV10 can choose the wrong magnetic order, or give one to a crystal that really has none."], "caution": "Some of these results are doubtful; see the notes after them.", "values": {"has_imaginary_modes": false, "highest_frequency_cm-1": 661, "optical_frequencies_at_gamma_cm-1": [30, 38, 38, 49, 56, 74, 78, 99, 111, 121, 122, 136, 145, 156, 157, 160, 162, 168, 181, 190, 193, 199, 204, 212, 213, 215, 219, 221, 230, 234, 235, 260, 267, 271, 285, 290, 290, 306, 308, 314, 324, 324, 350, 371, 373, 416, 424, 504, 505, 533, 536, 565, 572, 626, 628, 641, 659], "frequencies_at_zone_boundary_cm-1": {"q = (1/2, 0, 0)": [20, 29, 38, 40, 41, 41, 55, 58, 78, 85, 102, 109, 125, 127, 138, 138, 152, 155, 159, 162, 167, 178, 186, 189, 195, 203, 212, 213, 215, 220, 221, 233, 235, 241, 260, 263, 273, 284, 289, 291, 307, 307, 315, 323, 325, 355, 371, 372, 418, 424, 504, 505, 534, 538, 561, 573, 628, 633, 641, 656], "q = (0, 1/2, 0)": [22, 23, 30, 30, 42, 57, 58, 66, 72, 79, 91, 116, 118, 120, 135, 146, 147, 148, 157, 166, 179, 180, 185, 195, 201, 202, 211, 211, 218, 221, 222, 230, 236, 236, 260, 266, 271, 286, 290, 290, 307, 308, 314, 323, 328, 346, 372, 374, 416, 424, 505, 508, 534, 536, 563, 573, 626, 628, 658, 661], "q = (1/2, 1/2, 0)": [31, 33, 35, 40, 53, 58, 59, 63, 69, 84, 103, 118, 119, 122, 135, 146, 150, 151, 154, 161, 178, 178, 186, 188, 194, 201, 209, 212, 214, 221, 222, 234, 235, 241, 259, 262, 273, 285, 290, 291, 307, 310, 315, 324, 325, 349, 372, 372, 418, 424, 505, 505, 536, 537, 563, 569, 628, 633, 652, 653], "q = (1/2, 1/2, 1/2)": [34, 34, 41, 41, 59, 59, 81, 81, 98, 98, 116, 116, 128, 128, 142, 142, 164, 164, 166, 166, 170, 170, 178, 178, 182, 182, 199, 199, 216, 216, 234, 234, 241, 241, 266, 266, 272, 272, 283, 283, 315, 315, 323, 323, 331, 331, 370, 370, 427, 427, 503, 503, 546, 546, 566, 566, 636, 636, 654, 654], "q = (0, 1/2, 1/2)": [36, 36, 42, 42, 58, 58, 80, 80, 97, 97, 112, 112, 130, 130, 141, 141, 164, 164, 172, 172, 173, 173, 179, 179, 183, 183, 194, 194, 216, 216, 235, 235, 240, 240, 268, 268, 271, 271, 284, 284, 314, 314, 321, 321, 331, 331, 370, 370, 427, 427, 500, 500, 547, 547, 566, 566, 639, 639, 651, 651], "q = (1/2, 0, 1/2)": [37, 37, 42, 42, 56, 56, 88, 88, 97, 97, 102, 102, 133, 133, 141, 141, 162, 162, 167, 167, 170, 170, 180, 180, 182, 182, 199, 199, 215, 215, 235, 235, 240, 240, 266, 266, 272, 272, 284, 284, 315, 315, 324, 324, 331, 331, 370, 370, 427, 427, 502, 502, 546, 546, 566, 566, 637, 637, 654, 654], "q = (0, 0, 1/2)": [38, 38, 42, 42, 55, 55, 82, 82, 97, 97, 103, 103, 133, 133, 141, 141, 164, 164, 168, 168, 173, 173, 181, 181, 184, 184, 193, 193, 216, 216, 234, 234, 241, 241, 268, 268, 271, 271, 284, 284, 314, 314, 321, 321, 331, 331, 369, 369, 428, 428, 499, 499, 548, 548, 565, 565, 641, 641, 651, 651]}, "dispersion_cm-1": {"(ζ, 0, 0)": {"ζ = 0": [0, 0, 0, 30, 38, 38, 49, 56, 74, 78, 99, 111, 121, 122, 136, 145, 156, 157, 160, 162, 168, 181, 190, 193, 199, 204, 212, 213, 215, 219, 221, 230, 235, 235, 260, 267, 271, 285, 290, 290, 306, 308, 314, 323, 323, 351, 371, 373, 417, 424, 504, 505, 533, 537, 565, 572, 628, 628, 641, 659], "ζ = 1/4*": [15, 20, 34, 36, 38, 39, 50, 56, 76, 81, 101, 110, 124, 124, 135, 142, 155, 156, 160, 162, 167, 180, 189, 190, 197, 203, 211, 213, 215, 220, 221, 231, 235, 238, 260, 265, 272, 284, 289, 291, 306, 307, 315, 323, 324, 353, 371, 372, 417, 424, 504, 505, 534, 537, 563, 573, 628, 631, 641, 658], "ζ = 1/2": [20, 29, 38, 40, 41, 41, 55, 58, 78, 85, 102, 109, 125, 127, 138, 138, 152, 155, 159, 162, 167, 178, 186, 189, 195, 203, 212, 213, 215, 220, 221, 233, 235, 241, 260, 263, 273, 284, 289, 291, 307, 307, 315, 323, 325, 355, 371, 372, 418, 424, 504, 505, 534, 538, 561, 573, 628, 633, 641, 656]}, "(0, ζ, 0)": {"ζ = 0": [0, 0, 0, 30, 38, 38, 49, 56, 74, 82, 99, 111, 122, 122, 136, 145, 156, 157, 160, 162, 168, 181, 190, 195, 199, 204, 212, 213, 215, 219, 221, 230, 234, 236, 260, 267, 271, 286, 290, 290, 306, 308, 314, 323, 326, 350, 372, 373, 416, 424, 504, 507, 533, 536, 565, 572, 626, 628, 656, 659], "ζ = 1/4*": [13, 19, 28, 34, 40, 43, 50, 57, 80, 81, 91, 113, 121, 128, 129, 144, 154, 155, 158, 162, 174, 181, 188, 195, 201, 202, 211, 213, 216, 220, 221, 230, 235, 236, 260, 266, 271, 286, 290, 290, 306, 308, 314, 323, 327, 348, 372, 374, 416, 424, 504, 508, 533, 536, 564, 573, 626, 628, 657, 660], "ζ = 1/2": [22, 23, 30, 30, 42, 57, 58, 66, 72, 79, 91, 116, 118, 120, 135, 146, 147, 148, 157, 166, 179, 180, 185, 195, 201, 202, 211, 211, 218, 221, 222, 230, 236, 236, 260, 266, 271, 286, 290, 290, 307, 308, 314, 323, 328, 346, 372, 374, 416, 424, 505, 508, 534, 536, 563, 573, 626, 628, 658, 661]}, "(0, 0, ζ)": {"ζ = 0": [0, 0, 0, 30, 38, 43, 49, 56, 74, 78, 99, 111, 121, 123, 136, 145, 156, 157, 162, 162, 168, 181, 190, 193, 199, 204, 212, 213, 216, 220, 221, 230, 235, 236, 260, 267, 271, 285, 290, 290, 306, 308, 319, 323, 323, 350, 371, 373, 417, 424, 504, 505, 533, 543, 565, 572, 628, 634, 641, 659], "ζ = 1/4*": [25, 36, 37, 39, 44, 56, 58, 73, 85, 86, 110, 114, 123, 128, 139, 141, 146, 155, 168, 170, 173, 175, 183, 185, 191, 199, 202, 207, 215, 217, 226, 230, 238, 240, 265, 267, 274, 278, 284, 293, 308, 315, 315, 319, 330, 342, 370, 372, 421, 427, 502, 502, 540, 546, 564, 570, 635, 638, 644, 656], "ζ = 1/2": [38, 38, 42, 42, 55, 55, 82, 82, 97, 97, 103, 103, 133, 133, 141, 141, 164, 164, 168, 168, 173, 173, 181, 181, 184, 184, 193, 193, 216, 216, 234, 234, 241, 241, 268, 268, 271, 271, 284, 284, 314, 314, 321, 321, 331, 331, 369, 369, 428, 428, 499, 499, 548, 548, 565, 565, 641, 641, 651, 651]}}, "density_of_states": {"bin_width_cm-1": 40, "percent_of_modes": [5, 8, 7, 10, 14, 12, 7, 9, 4, 3, 3, 0, 3, 3, 3, 3, 4]}, "mean_frequency_cm-1": 263, "mean_frequency_by_element_cm-1": {"Ag": 54, "Cr": 228, "P": 408, "S": 256}, "debye_temperature_of_the_mean_frequency_K": 505, "widest_gap_cm-1": 71, "branch_groups": [{"branches": 34, "range_cm-1": [0, 242], "kinetic_energy_percent": {"S": 60, "Ag": 18, "P": 12, "Cr": 10}}, {"branches": 6, "range_cm-1": [259, 294], "kinetic_energy_percent": {"S": 89}}, {"branches": 6, "range_cm-1": [306, 355], "kinetic_energy_percent": {"S": 60, "Cr": 36}}, {"branches": 2, "range_cm-1": [369, 374], "kinetic_energy_percent": {"S": 81, "P": 16}}, {"branches": 2, "range_cm-1": [416, 428], "kinetic_energy_percent": {"S": 67, "P": 32}}, {"branches": 2, "range_cm-1": [499, 508], "kinetic_energy_percent": {"P": 68, "S": 31}}, {"branches": 2, "range_cm-1": [533, 548], "kinetic_energy_percent": {"P": 56, "S": 44}}, {"branches": 2, "range_cm-1": [561, 573], "kinetic_energy_percent": {"P": 69, "S": 31}}, {"branches": 4, "range_cm-1": [626, 661], "kinetic_energy_percent": {"P": 62, "S": 38}}], "zero_point_energy_meV_per_atom": 49.0, "vibrational_free_energy_meV_per_atom": {"50 K": 48, "100 K": 45, "200 K": 30, "298 K": 6, "600 K": -107, "1000 K": -315}, "vibrational_entropy_J_per_K_mol_atoms": {"50 K": 3.5, "100 K": 9.2, "200 K": 19.5, "298 K": 27.5, "600 K": 43.4, "1000 K": 55.7}, "isochoric_heat_capacity_J_per_K_mol_atoms": {"50 K": 5.3, "100 K": 11.4, "200 K": 18.3, "298 K": 21.2, "600 K": 23.8, "1000 K": 24.5}, "isochoric_specific_heat_at_298_K_J_per_g_K": 0.511, "mean_on_site_force_constant_N_per_m": {"Ag": 26, "Cr": 186, "P": 376, "S": 161}, "rms_displacement_along_one_axis_at_298_K_Å": {"Ag": 0.193, "Cr": 0.094, "P": 0.098, "S": 0.113}, "rms_displacement_along_one_axis_at_0_K_Å": {"Ag": 0.059, "Cr": 0.044, "P": 0.047, "S": 0.054}, "rms_displacement_by_axis_at_298_K_Å": {"Ag": {"a": 0.218, "b": 0.144, "c": 0.208}, "Cr": {"a": 0.107, "b": 0.086, "c": 0.085}, "P": {"a": 0.111, "b": 0.089, "c": 0.089}, "S": {"a": 0.126, "b": 0.105, "c": 0.105}}}, "measured": ["Measured: highest zone-centre phonon 654.3 cm⁻¹ (300 K, Raman scattering).", "Measured: highest zone-centre phonon 656.8 cm⁻¹ (Raman scattering)."], "structure": {"cell": {"a": 6.763, "b": 10.6, "c": 5.877, "beta": 105.81}, "sites": [["Ag", "2e", 0, 0.0626, 0.25], ["Cr", "2e", 0, 0.4217, 0.25], ["P", "4g", 0.1695, 0.2536, 0.797], ["S", "4g", 0.2282, 0.4232, 0.9913], ["S", "4g", 0.2375, 0.2696, 0.4824], ["S", "4g", 0.2847, 0.1033, 0.9817]], "relaxed_in": "r²SCAN+rVV10", "starting_structure": "a measured one from the Crystallography Open Database"}, "ground_state": {"method": "r²SCAN+rVV10", "program": "dft", "energy_above_hull_meV_per_atom": 0, "magnetic_order": "antiferromagnetic"}, "notes_on_the_results": {"notes": ["The optical frequencies at Γ are without the shift of the longitudinal modes, which takes none above the highest.", "The zone's boundary is listed only where a wave doubles the cell. The softest mode there has 45% of its kinetic energy on Ag, 35% on S and 11% on P, and moves the atoms mostly along c. Ag moves furthest.", "The displacements are rough, since they rest on long waves that slide layers, chains or molecules past one another.", "The forces are those of its calculated antiferromagnetic order at 0 K."]}, "run_times": {"this_property": ["r²SCAN+rVV10 single point, 143 runs (spin-polarised): from 23 s (40 atoms, 32 k-points) to 2.3 min (80 atoms, 16 k-points) on 16 vCPUs (AMD EPYC), summing to 2.8 h.", "PBEsol+U single point (40 atoms, 12 k-points, spin-polarised): 29 s on 4 vCPUs (AMD EPYC).", "PBEsol+U relaxation, 2 runs (40 atoms, spin-polarised): 30 s (48 k-points, 2 steps) and 34 s (12 k-points, 10 steps) on 16 vCPUs (AMD EPYC).", "PBEsol+U single point with band energies, 3 runs (40 atoms, 48 k-points, spin-polarised): from 44 s (bands at 11 k-points) to 1.9 min (bands at 65 k-points) on 16 vCPUs, summing to 3.8 min.", "PBEsol+U DFPT permittivity and Born charges with their ground state (40 atoms, 30 k-points, spin-polarised): 51 min on 32 vCPUs (Intel Xeon).", "phonopy, phonon spectrum and thermal properties from given force constants (20 atoms): 6 s on 4 vCPUs (AMD EPYC).", "phonopy, phonon density of states from given force constants (20 atoms): 3 s on 4 vCPUs (AMD EPYC).", "phonopy, phonon dispersion from given force constants (20 atoms): 2 s on 4 vCPUs (AMD EPYC).", "Together these used 73 vCPU-hours."]}}